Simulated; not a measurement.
{"formula": "VNi4Zn3", "space_group": "P4/mmm", "property": "relaxed structure and formation energy", "method": {"name": "r²SCAN", "program": "dft", "known_error": "On alloys and other crystals with few anions or none in our tests, it missed measured formation enthalpies by 0.05 eV per atom and volumes by 1.5% on average. Its competing phases and elements may have used one too. Put on one zero, their energies agreed within 0.13 meV per atom in nine of ten, but about one magnetic run in fifty ended in another state."}, "notes": ["A learned potential took the relaxation's first steps, and DFT finished it. No distortion of lower symmetry was looked for, except any that an order of spins or orbitals brings, so the crystal may be unstable against one.", "The hull is built from a list of measured and predicted phases of these elements, in the same method. Most of those were relaxed by a learned potential and then loosely by DFT, which in a few left the potential's cell as it was.", "In our tests the cohesive energies of 22 transition metals missed by 0.4 eV per atom on average, and a compound carries its elements' errors in proportion.", "The states at the Fermi level are averaged over about 0.1 eV.", "A label such as Ni1 counts that element's sites, in the structure's order.", "The formation energy is relative to bcc V, ferromagnetic fcc Ni and hcp Zn.", "Our list of phases has no other structure of this formula, so none was compared."], "structure": {"cell": {"a": 2.608, "c": 13.614}, "sites": [["V", "1a", 0, 0, 0], ["Ni", "2h", 0.5, 0.5, 0.1272], ["Ni", "2h", 0.5, 0.5, 0.3763], ["Zn", "1b", 0, 0, 0.5], ["Zn", "2g", 0, 0, 0.2535]], "relaxed_in": "r²SCAN", "before_relaxation": {"source": "a calculated one from the Alexandria database", "space_group": "P4/mmm", "cell": {"a": 2.637, "c": 13.866}, "sites": [["V", "1a", 0, 0, 0], ["Ni", "2h", 0.5, 0.5, 0.126], ["Ni", "2h", 0.5, 0.5, 0.376], ["Zn", "1b", 0, 0, 0.5], ["Zn", "2g", 0, 0, 0.2529]]}}, "values": {"formation_energy_eV_per_atom": -0.231, "energy_above_hull_meV_per_atom": 11, "cohesive_energy_eV_per_atom": 3.69, "band_gap_eV": 0.0, "states_at_fermi_level_per_eV_per_atom": 0.52, "unenhanced_sommerfeld_coefficient_mJ_per_K2_per_mol_of_atoms": 1.21, "density_g_per_cm3": 8.64, "volume_Å3_per_atom": 11.57, "magnetic_order": "none", "dimensions_of_bonding": 3, "is_polar": false, "nearest_neighbours_Å": {"Ni–Zn": 2.49, "V–Ni": 2.53}, "neighbours": {"V": "8 Ni at 2.53 Å and 4 V at 2.61 Å [cuboctahedron]", "Ni1": "4 Zn at 2.52 Å, 4 V at 2.53 Å and 4 Ni at 2.61 Å [cuboctahedron]", "Ni2": "8 Zn (4 at 2.49 and 4 at 2.50 Å) and 4 Ni at 2.61 Å [cuboctahedron]", "Zn1": "8 Ni at 2.50 Å and 4 Zn at 2.61 Å [cuboctahedron]", "Zn2": "8 Ni (4 at 2.49 and 4 at 2.52 Å) and 4 Zn at 2.61 Å [cuboctahedron]"}, "shortest_distances_of_other_pairs_Å": {"V–Zn": 3.45}, "lowest_mixture_of_other_formulas": [{"formula": "NiZn", "space_group": "P4/mmm", "share_of_atoms": 0.75, "formation_energy_eV_per_atom": -0.254, "structure_is_from": "the Materials Project"}, {"formula": "V3Ni2", "space_group": "P2/m", "share_of_atoms": 0.156, "formation_energy_eV_per_atom": -0.192, "structure_is_from": "the Materials Project"}, {"formula": "VNi2", "space_group": "Immm", "share_of_atoms": 0.094, "formation_energy_eV_per_atom": -0.226, "structure_is_from": "the Materials Project"}], "energy_above_that_mixture_meV_per_atom": 11}, "notes_on_the_results": {"notes": ["The relaxed crystal is itself among the listed phases, one from Alexandria.", "No lower state came from starting with parallel or opposed spins. The relaxation ended with a net 0.05 μB in its cell of 8 atoms, which counts as only a trace, so the final run had no spin."]}, "run_times": {"relaxation_and_ground_state": ["The learned potential PET-OMat, first guess at the structure, which DFT may not use (8 atoms): 9 s on 4 vCPUs (AMD EPYC).", "r²SCAN single point, 8 runs: from 10 s (8 atoms, 98 k-points, spin-polarised) to 46 s (16 atoms, 242 k-points, spin-polarised, light settings) on 4 vCPUs, summing to 3.1 min.", "r²SCAN single point, 2 runs: 4 s (8 atoms, 968 k-points) and 19 s (16 atoms, 256 k-points, spin-polarised, light settings) on 16 vCPUs (AMD EPYC).", "r²SCAN relaxation, 2 runs (8 atoms, 392 k-points, spin-polarised, 6 steps): 12 s each on 16 vCPUs.", "r²SCAN single point with band energies (8 atoms, 484 k-points, bands at 238 k-points): 16 s on 4 vCPUs (AMD EPYC).", "Together these used 27 vCPU-minutes."]}}